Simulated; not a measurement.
{"formula": "EuRu2Si2", "space_group": "I4/mmm", "property": "magnetic ordering temperature, exchange couplings and magnons", "method": {"name": "r²SCAN+U (U = 5.4 eV on Eu) linear response, with a classical Monte Carlo", "program": "The DFT code and UppASD 6.0.2"}, "notes": ["The spins are turned slightly, with all the electrons free to relax, and the energy is mapped on E = −Σ J e·e over pairs of unit vectors, so a positive J favours parallel spins.", "The Curie–Weiss temperature is much rougher than an ordering temperature, and can have the wrong sign where couplings compete.", "A coupling's neighbours are the number of such pairs that an atom of its first site has, on average.", "The remaining notes are on the crystal's structure and ground state.", "r²SCAN puts Eu's filled 4f levels too high, which narrows the gap of a compound of divalent Eu or closes it, and its volume can be 5% too small. It also binds trivalent Eu too weakly, by about 0.6 eV for each Eu atom beyond its usual error, in our test against measurement.", "r²SCAN can choose the wrong magnetic order in a metal."], "caution": "Some of these results are doubtful; see the notes after them.", "structure": {"cell": {"a": 4.206, "c": 9.829}, "sites": [["Eu", "2a", 0, 0, 0], ["Ru", "4d", 0, 0.5, 0.25], ["Si", "4e", 0, 0, 0.3604]], "relaxed_in": "r²SCAN", "starting_structure": "a calculated one from the Materials Project"}, "values": {"curie_temperature_K": 91, "mean_field_temperature_K": 97, "curie_weiss_temperature_K": 97, "model_keeps_the_order": true, "magnon_bandwidth_meV": 9.7, "mean_spins_with_what_they_induce_μB": {"Eu": 7.15}, "chief_couplings": [{"pair": "Eu–Eu", "distance_Å": 4.21, "neighbours": 4, "J_meV": -0.01}, {"pair": "Eu–Eu", "distance_Å": 5.74, "neighbours": 8, "J_meV": 1.26}, {"pair": "Eu–Eu", "distance_Å": 5.95, "neighbours": 4, "J_meV": 0.82}, {"pair": "Eu–Eu", "distance_Å": 8.27, "neighbours": 16, "J_meV": 0.27}, {"pair": "Eu–Eu", "distance_Å": 8.41, "neighbours": 4, "J_meV": 0.24}, {"pair": "Eu–Eu", "distance_Å": 10.19, "neighbours": 8, "J_meV": 0.19}, {"pair": "Eu–Eu", "distance_Å": 11.49, "neighbours": 8, "J_meV": 0.09}, {"pair": "Eu–Eu", "distance_Å": 11.9, "neighbours": 4, "J_meV": 0.11}]}, "measured": ["Measured: Curie-Weiss temperature -63 K."], "ground_state": {"method": "r²SCAN", "program": "dft", "energy_above_hull_meV_per_atom": 0, "magnetic_order": "ferromagnetic"}, "notes_on_the_results": {"notes": ["Europium's couplings are weak, so they can be sensitive to the PAW data, to the U, and to the orbitals on which that acts, which here are orthogonalised pseudo-atomic ones.", "In this calculation it is a metal.", "All of one atom's couplings add up to: Eu +25.1 meV. The model fades them out between 12 and 24 Å, and each sum is of the faded ones, though the chief couplings are given whole.", "In the model this order is stable against every small turn, so no spiral, canting or other order lies lower.", "The magnons are from linear spin-wave theory without anisotropy, and the stiffness D of ħω = Dq² is 84 meV Å². That is an exchange stiffness A of 2.8 pJ/m. But the long waves depend too much on distant couplings for that to be given as a value. The higher magnons would be broadened by the electrons' spin flips.", "The response is on a k-mesh of 1,125 points, with a smearing of 0.1 eV.", "A metal's distant couplings converge slowly. In our test on 142 metals of up to 16 atoms, by the force theorem, a k-mesh 1.5 times as fine, with the couplings faded out by 36 Å, changed the mean-field temperature by a median 1%. It changed those stiffnesses and magnon speeds that we would give as values by a median 3%, and one in ten by over 14%, and it reversed the order's stability against small turns in 9 of the metals."]}, "run_times": {"this_property": ["r²SCAN+U single point (5 atoms, 200 k-points, spin-polarised, light settings): 6 s on 4 vCPUs (AMD EPYC).", "r²SCAN+U single point with exchange couplings (5 atoms, 1,125 k-points, spin-polarised): 10 min on 4 vCPUs (Intel Xeon).", "UppASD, classical Heisenberg Monte Carlo temperature scan with the model's ground state and spin waves (1 spin and 332 couplings per cell, supercells of some thousands of spins): 4.3 min on 2 vCPUs (AMD EPYC).", "Together these used 50 vCPU-minutes."]}}